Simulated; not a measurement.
{"formula": "MgF2", "space_group": "P4_2/mnm", "property": "a dopant's or impurity's charge states, levels and formation energy", "of": {"defect": "interstitial Cu"}, "series": ["Guests between the atoms in MgF2 (P4_2/mnm)", "Cu between the atoms in different crystals"], "results": {"r²SCAN": {"method": {"name": "r²SCAN supercell at one k-point, searched from several starting structures in PBEsol, corrected for its size, and set against HSE06's band edges, with the energies of the states that are stable or nearly so from a larger supercell of 192 atoms", "program": "VASP 6.6.1 for the supercells and the alignment of the band edges, and our DFT code for the host's permittivities, gap in HSE06 and competing phases, with our own scripts for the search, the relaxations and the size correction", "known_error": "As it's run here, against 10 measured levels of interstitials (all in Si or Ge), this method was 0.08 eV off on average, or 7% of the gap (18% at worst), where guessing mid-gap is 27% off. Any that it didn't find in the gap (2) count as at its edge. That passed our mark. The tests of the method as it's run here weren't blind: the calculation, and our rules for which values count, were refined after results on those cases had been seen, though nothing was fitted to them. Formation energies were checked only for 8 interstitial 3d metals in Si, and were 0.43 eV (16%) from measured ones on average, and mostly too low.", "formation_energies": "They are VASP's, all lowered by 0.05 eV, which is our DFT code's difference from it on single points at a charge of +1, each with its own elements. That is because VASP's PAW files here are lighter. At a charge of +3 the shifted energy still lies about 0.32 eV above our DFT code's."}, "values": {"host_band_gap_in_HSE06_eV": 9.47, "stable_charges": [3, 2, 1, 0, -1], "transition_levels": [{"charges": "+3/+2", "above_valence_band_eV": 0.29, "below_conduction_band_eV": 9.18}, {"charges": "+2/+1", "above_valence_band_eV": 3.39, "below_conduction_band_eV": 6.08}, {"charges": "+1/0", "above_valence_band_eV": 7.71, "below_conduction_band_eV": 1.76}, {"charges": "0/-1", "above_valence_band_eV": 7.75, "below_conduction_band_eV": 1.71}], "formation_energy_with_fermi_level_at_valence_band_top_eV": {"+3": -5.17, "+2": -4.88, "+1": -1.49, "0": 6.22, "-1": 13.97}, "formation_energy_with_fermi_level_in_mid_gap_eV": 3.24, "growth_for_these_energies": {"favours_the_defect": "most", "chemical_potentials_from_elements_at_0_K_eV": {"Cu": 0.0}, "in_equilibrium_with": ["elemental Cu"]}, "unpaired_electrons": {"+3": 2, "+2": 1, "+1": 0, "0": 1, "-1": 0}, "capture_of_a_carrier": {"charge_before": 2, "captures": "electron", "zero_phonon_line_eV": 6.08, "relaxation_energy_eV": 2.02, "mean_phonon_energy_meV": 59, "huang_rhys_factor": 34.0, "classical_barrier_to_nonradiative_capture_eV": 2.05, "emission_peak_if_radiative_eV": 4.06, "emission_width_at_300_K_eV": 0.9}}, "bader_charges": {"method": "Bader's partition of r²SCAN's density in our DFT code, on VASP's structures and spins, in units of e. They are usually much smaller than formal charges.", "by_the_cell's_charge": {"+3": {"guest": 1.74, "nearest_neighbours": [{"element": "F", "count": 6, "mean_charge": -0.75, "in_the_perfect_crystal": -0.9}]}, "+2": {"guest": 1.36, "nearest_neighbours": [{"element": "F", "count": 6, "mean_charge": -0.83, "in_the_perfect_crystal": -0.9}]}, "+1": {"guest": 0.73, "nearest_neighbours": [{"element": "F", "count": 6, "mean_charge": -0.87, "in_the_perfect_crystal": -0.9}]}, "0": {"guest": 0.14, "nearest_neighbours": [{"element": "Mg", "count": 4, "mean_charge": 1.78, "in_the_perfect_crystal": 1.8}, {"element": "F", "count": 4, "mean_charge": -0.9, "in_the_perfect_crystal": -0.9}]}, "−1": {"guest": -0.57, "nearest_neighbours": [{"element": "Mg", "count": 4, "mean_charge": 1.77, "in_the_perfect_crystal": 1.8}, {"element": "F", "count": 4, "mean_charge": -0.92, "in_the_perfect_crystal": -0.9}]}}}, "second_code": {"method": "Our DFT code repeated the stable states in r²SCAN as single points on VASP's structures and spins, with its own PAW files and its own energies of the elements. It then searched each for a lower electronic state, with the spin free and the atoms held. The structures, the band edges, any change in a larger supercell and any hydrogen-like estimate are taken from the first calculation, so those aren't checked.", "levels_above_valence_band": {"(+3/+2)": {"VASP_eV": 0.29, "dft_eV": 0.46, "difference_as_percent_of_the_gap": 1.8}, "(+2/+1)": {"VASP_eV": 3.39, "dft_eV": 3.54, "difference_as_percent_of_the_gap": 1.6}, "(+1/0)": {"VASP_eV": 7.71, "dft_eV": 7.78, "difference_as_percent_of_the_gap": 0.7}, "(0/−1)": {"VASP_eV": 7.75, "dft_eV": 7.76, "difference_as_percent_of_the_gap": 0.0}}, "formation_energy_from_the_elements_in_mid_gap": {"VASP_eV": 3.29, "dft_eV": 3.24, "difference_as_percent": -1.5}, "search_by_charge": {"+3": "It found no state more than 0.05 eV lower.", "+2": "It found no state more than 0.05 eV lower.", "+1": "It found no state more than 0.05 eV lower.", "0": "It found no state more than 0.05 eV lower.", "−1": "It found no state more than 0.05 eV lower."}}, "g0w0": {"method": "Our DFT code ran G₀W₀ from r²SCAN, without spin–orbit coupling, on the host's own cell, with a k-mesh of 5×3×3, and on the defect's closed shells, with the supercell's 78 sites and one k-point. A closed shell's quasiparticle gives the level with the atoms held, and our own code corrects that for the cell's size, taking its charge as a point. VASP's energy of the relaxation that follows is added where an electron leaves, and subtracted where one arrives. A level that takes several electrons at once is the mean of its steps. These levels weren't converged in the cell's size or checked against measurements, and a d or f level can depend strongly on the functional from which G₀W₀ starts.", "host's_gap_eV": 12.54, "levels": {"(+2/+1)": {"r²SCAN's_level_as_percent_of_HSE06's_gap": 36, "G₀W₀'s_level_above_its_valence_band_eV": 6.14, "as_percent_of_its_gap": 49, "steps": [{"from_charge": 1, "to_charge": 2, "G₀W₀'s_level_with_the_atoms_held_eV": 4.18, "r²SCAN's_relaxation_energy_eV": 1.89, "change_in_a_larger_supercell_eV": 0.07}]}, "(+1/0)": {"r²SCAN's_level_as_percent_of_HSE06's_gap": 81, "G₀W₀'s_level_above_its_valence_band_eV": 10.01, "as_percent_of_its_gap": 80, "steps": [{"from_charge": 1, "to_charge": 0, "G₀W₀'s_level_with_the_atoms_held_eV": 11.61, "r²SCAN's_relaxation_energy_eV": 1.6}]}, "(0/−1)": {"r²SCAN's_level_as_percent_of_HSE06's_gap": 82, "G₀W₀'s_level_above_its_valence_band_eV": 9.79, "as_percent_of_its_gap": 78, "steps": [{"from_charge": -1, "to_charge": 0, "G₀W₀'s_level_with_the_atoms_held_eV": 8.0, "r²SCAN's_relaxation_energy_eV": 1.81, "change_in_a_larger_supercell_eV": -0.02}]}}}}, "HSE06": {"method": {"name": "HSE06 supercell at one k-point, with the atoms relaxed from where r²SCAN left them after a search in PBEsol, and corrected for its size, with r²SCAN's changes of energy in a larger supercell of 192 atoms", "program": "Our DFT code, after the semilocal runs in VASP 6.6.1, with our own scripts for the search, the relaxations and the size correction", "known_error": "As it's run here, against 9 measured levels of interstitials (all in Si or Ge), this method was 0.13 eV off on average, or 12% of the gap (28% at worst), where guessing mid-gap is 26% off. Any that it didn't find in the gap (2) count as at its edge. That missed our pass mark, since it lacked over a fifth of the levels. It gave no value for 1 more. The tests of the method as it's run here weren't blind: the calculation, and our rules for which values count, were refined after results on those cases had been seen, though nothing was fitted to them."}, "values": {"host_band_gap_eV": 9.47, "stable_charges": [2, 1, -1], "further_charges_may_be_stable": true, "transition_levels": [{"charges": "+2/+1", "above_valence_band_eV": 3.61, "below_conduction_band_eV": 5.86}, {"charges": "+1/-1", "above_valence_band_eV": 7.9, "below_conduction_band_eV": 1.57}]}}, "DD-RSH-CAM": {"method": {"name": "DD-RSH-CAM supercell at one k-point, with the atoms relaxed from where r²SCAN left them after a search in PBEsol, and corrected for its size, with r²SCAN's changes of energy in a larger supercell of 192 atoms", "program": "Our DFT code, after the semilocal runs in VASP 6.6.1, with our own scripts for the search, the relaxations and the size correction", "known_error": "As it's run here, against 9 measured levels of interstitials (all in Si or Ge), this method was 0.23 eV off on average, or 20% of the gap (54% at worst), and mostly too high, where guessing mid-gap is 26% off. Any that it didn't find in the gap (2) count as at its edge. That missed our pass mark, since it lacked over a fifth of the levels. It gave no value for 1 more. The tests of the method as it's run here weren't blind: the calculation, and our rules for which values count, were refined after results on those cases had been seen, though nothing was fitted to them."}, "values": {"host_band_gap_eV": 14.21, "stable_charges": [3, 2, 1, -1], "further_charges_may_be_stable": true, "transition_levels": [{"charges": "+3/+2", "above_valence_band_eV": 3.18, "below_conduction_band_eV": 11.04}, {"charges": "+2/+1", "above_valence_band_eV": 8.19, "below_conduction_band_eV": 6.02}, {"charges": "+1/-1", "above_valence_band_eV": 11.83, "below_conduction_band_eV": 2.38}], "capture_of_a_carrier": {"charge_before": 1, "captures": "hole", "zero_phonon_line_eV": 8.19, "relaxation_energy_eV": 2.23, "mean_phonon_energy_meV": 60, "huang_rhys_factor": 37.3, "classical_barrier_to_nonradiative_capture_eV": 3.99, "emission_peak_if_radiative_eV": 5.96, "emission_width_at_300_K_eV": 0.95}}}}, "formation_energy_from_the_elements_in_mid_gap": {"about": "The guest comes from its element at 0 K, and any atom that it replaces returns to its own, so no compound limits their chemical potentials. The Fermi level is in the middle of HSE06's gap, and each method has its own lowest charge there. The elements have r²SCAN's structures and magnetic orders in each method, but for weak moments and moves worth under 0.05 eV, and any change that r²SCAN found in a larger supercell is added in each. Unless it's noted otherwise, the r²SCAN and rev-vdW-DF2 values are VASP's, shifted by our DFT code's difference from it on single points in r²SCAN. The HSE06 value comes from the same code and supercells as its levels, with no dispersion forces. The rev-vdW-DF2 value comes from single points in VASP on r²SCAN's structures and spins, at each charge within 0.5 eV of the lowest in r²SCAN. HSE06's and rev-vdW-DF2's formation energies haven't been checked against measurements.", "r²SCAN": {"program": "VASP, shifted towards our DFT code", "charge": 1, "energy_eV": 3.24}, "HSE06": {"program": "our DFT code", "charge": 1, "energy_eV": 3.03, "by_charge_with_fermi_level_at_valence_band_top_eV": {"+2": -5.32, "+1": -1.71, "−1": 14.1}}, "rev-vdW-DF2": {"program": "VASP, shifted towards our DFT code", "charge": 1, "energy_eV": 3.38}, "agreement": {"on_the_sign": "they agree", "spread_eV": 0.35, "spread_as_percent_of_the_mean_size": 11}}, "explaining_quantities": {"about": "These are for the first supercell, and the charges that came out stable, except those whose energy is only an estimate. Each functional relaxes from the last one's structure, and stops once it's predicted to gain under 8 meV more (16 in r²SCAN, after its first step), so distances may be a few hundredths of an Å off its own minimum, or still the last one's. One k-point can split bonds that should be equal, by as much as 6% for a soft centre in a narrow gap, and so a splitting of that size doesn't show a real distortion. A guest's move off its site may be false too. Orbitals are Kohn–Sham ones at the supercell's one k-point, which misses the band edges, and count from that functional's own valence-band top with no correction for the cell's charge, so they aren't transition levels. The nearest atoms needn't all be bonded.", "host_band_edges_on_r²SCAN's_structure_with_the_mean_potentials_aligned": {"r²SCAN": {"valence_band_top_eV": 0.0, "conduction_band_bottom_eV": 8.05}, "HSE06": {"valence_band_top_eV": -1.13, "conduction_band_bottom_eV": 8.34}}, "host_static_permittivity_in_r²SCAN_principal_values": [4.6, 5.4, 5.4], "r²SCAN": {"moments_and_shares": "within VASP's atomic spheres", "by_charge": {"+3": {"nearest_atoms_Å": {"F": [1.82, 1.87, 1.88, 1.88, 1.95, 1.98]}, "largest_move_of_a_host_atom_Å": 1.38, "the_cell's_moment_μB": 2, "moment_on_the_guest_μB": 1.15, "highest_filled_orbital": {"eV": -0.2, "percent_on_the_guest": 0}, "lowest_empty_orbital": {"eV": 0.67, "percent_on_the_guest": 63}}, "+2": {"no_atom_moved_in_this_functional": true, "nearest_atoms_Å": {"F": [1.85, 1.85, 2.0, 2.01, 2.15, 2.17]}, "largest_move_of_a_host_atom_Å": 0.38, "the_cell's_moment_μB": 1, "moment_on_the_guest_μB": 0.76, "highest_filled_orbital": {"eV": 0.94, "percent_on_the_guest": 77}, "lowest_empty_orbital": {"eV": 2.34, "percent_on_the_guest": 79}}, "+1": {"no_atom_moved_in_this_functional": true, "nearest_atoms_Å": {"F": [1.9, 1.9, 2.27, 2.28, 2.29, 2.3]}, "largest_move_of_a_host_atom_Å": 0.28, "the_cell's_moment_μB": 0, "highest_filled_orbital": {"eV": 4.05, "percent_on_the_guest": 89}, "lowest_empty_orbital": {"eV": 7.7, "percent_on_the_guest": 38}}, "0": {"no_atom_moved_in_this_functional": true, "nearest_atoms_Å": {"F": [2.17, 2.18, 2.19, 2.19], "Mg": [2.57, 2.57, 2.58, 2.58]}, "largest_move_of_a_host_atom_Å": 0.38, "the_cell's_moment_μB": 1, "moment_on_the_guest_μB": 0.27, "highest_filled_orbital": {"eV": 6.2, "percent_on_the_guest": 48}, "lowest_empty_orbital": {"eV": 7.05, "percent_on_the_guest": 46}}, "-1": {"no_atom_moved_in_this_functional": true, "nearest_atoms_Å": {"F": [2.38, 2.39, 2.41, 2.43, 2.91, 2.91, 2.93, 2.95], "Mg": [2.48, 2.5, 2.5, 2.51]}, "largest_move_of_a_host_atom_Å": 0.62, "the_cell's_moment_μB": 0, "highest_filled_orbital": {"eV": 5.68, "percent_on_the_guest": 50}, "lowest_empty_orbital": {"eV": 8.8, "percent_on_the_guest": 10}}}}, "HSE06": {"moments_and_shares": "Hirshfeld's and Voronoi's, in our DFT code", "by_charge": {"+2": {"nearest_atoms_Å": {"F": [1.83, 1.83, 1.99, 2.0, 2.13, 2.14]}, "largest_move_of_a_host_atom_Å": 0.39, "the_cell's_moment_μB": 1, "moment_on_the_guest_μB": 0.81, "highest_filled_orbital": {"eV": 0.48, "percent_on_the_guest": 60}, "lowest_empty_orbital": {"eV": 5.37, "percent_on_the_guest": 79}}, "+1": {"nearest_atoms_Å": {"F": [1.91, 1.91, 2.26, 2.26, 2.27, 2.28]}, "largest_move_of_a_host_atom_Å": 0.27, "the_cell's_moment_μB": 0, "highest_filled_orbital": {"eV": 3.92, "percent_on_the_guest": 82}, "lowest_empty_orbital": {"eV": 9.34, "percent_on_the_guest": 18}}, "-1": {"nearest_atoms_Å": {"F": [2.39, 2.4, 2.42, 2.43, 2.91, 2.91, 2.94, 2.95], "Mg": [2.49, 2.5, 2.51, 2.51]}, "largest_move_of_a_host_atom_Å": 0.62, "the_cell's_moment_μB": 0, "highest_filled_orbital": {"eV": 6.56, "percent_on_the_guest": 42}, "lowest_empty_orbital": {"eV": 10.21, "percent_on_the_guest": 6}}}}, "DD-RSH-CAM": {"moments_and_shares": "Hirshfeld's and Voronoi's, in our DFT code", "by_charge": {"+3": {"nearest_atoms_Å": {"F": [1.79, 1.82, 1.82, 1.82, 1.88, 1.9]}, "largest_move_of_a_host_atom_Å": 1.43, "the_cell's_moment_μB": 2, "moment_on_the_guest_μB": 1.59, "highest_filled_orbital": {"eV": -0.2, "percent_on_the_guest": 0}, "lowest_empty_orbital": {"eV": 10.17, "percent_on_the_guest": 78}}, "+2": {"nearest_atoms_Å": {"F": [1.83, 1.83, 1.99, 1.99, 2.1, 2.11]}, "largest_move_of_a_host_atom_Å": 0.39, "the_cell's_moment_μB": 1, "moment_on_the_guest_μB": 0.9, "highest_filled_orbital": {"eV": -0.1, "percent_on_the_guest": 38}, "lowest_empty_orbital": {"eV": 13.9, "percent_on_the_guest": 44}}, "+1": {"nearest_atoms_Å": {"F": [1.94, 1.94, 2.21, 2.21, 2.22, 2.23]}, "largest_move_of_a_host_atom_Å": 0.27, "the_cell's_moment_μB": 0, "highest_filled_orbital": {"eV": 3.76, "percent_on_the_guest": 80}, "lowest_empty_orbital": {"eV": 14.31, "percent_on_the_guest": 11}}, "-1": {"nearest_atoms_Å": {"F": [2.38, 2.4, 2.43, 2.44, 2.94, 2.94, 2.96, 2.97], "Mg": [2.51, 2.53, 2.53, 2.54]}, "largest_move_of_a_host_atom_Å": 0.62, "the_cell's_moment_μB": 0, "highest_filled_orbital": {"eV": 8.99, "percent_on_the_guest": 44}, "lowest_empty_orbital": {"eV": 14.94, "percent_on_the_guest": 7}}}}}, "structure": {"host": {"relaxed_in": "r²SCAN", "relaxed_by": "our DFT code", "cell": {"a": 4.619, "c": 3.045}, "sites": [["Mg", "2a", 0, 0, 0], ["F", "4f", 0.303, 0.303, 0]], "starting_structure": "a measured one from the Crystallography Open Database"}, "defect_in_r²SCAN": {"supercell_vectors_Å": [[9.239, 0.0, -3.045], [0.0, 4.619, -9.134], [4.619, 9.239, 0.0]], "the_16_nearest_atoms_from_the_guest_by_charge_Å": {"+3": [["F", -0.89, 1.59, 0.0], ["F", 1.14, -1.48, -0.01], ["F", -1.03, -0.79, -1.35], ["F", -1.02, -0.78, 1.36], ["F", 1.28, 0.75, 1.26], ["F", 1.3, 0.74, -1.29], ["Mg", 2.82, -0.02, 0.0], ["Mg", 0.11, -2.51, -1.59], ["Mg", 0.16, -2.51, 1.61], ["Mg", 0.11, 2.54, -1.57], ["Mg", 0.14, 2.53, 1.6], ["F", -0.78, -3.18, 0.02], ["F", 1.09, 3.18, 0.0], ["F", -0.74, 1.44, -2.97], ["F", -0.73, 1.46, 3.0], ["F", 1.05, -1.45, -2.99]], "+2": [["F", 1.05, -1.52, 0.0], ["F", -1.05, 1.52, 0.02], ["F", -1.28, -0.81, -1.3], ["F", 1.27, 0.8, 1.33], ["F", 1.38, 0.87, -1.4], ["F", -1.38, -0.86, 1.44], ["Mg", 2.69, -0.03, -0.02], ["Mg", -2.69, 0.03, 0.06], ["Mg", 0.03, 2.48, -1.57], ["Mg", -0.02, -2.48, -1.58], ["Mg", -0.04, -2.47, 1.6], ["Mg", 0.01, 2.47, 1.61], ["F", 0.92, 3.18, 0.03], ["F", -0.92, -3.19, 0.01], ["F", -0.88, 1.4, -2.96], ["F", 0.87, -1.4, -2.97]], "+1": [["F", -1.07, 1.56, -0.02], ["F", 1.08, -1.56, -0.01], ["F", 1.46, 0.95, 1.46], ["F", -1.46, -0.95, 1.47], ["F", -1.45, -0.94, -1.49], ["F", 1.46, 0.95, -1.49], ["Mg", 2.58, 0.01, -0.02], ["Mg", -2.58, 0.0, -0.01], ["Mg", -0.02, -2.42, 1.55], ["Mg", 0.03, 2.42, 1.56], ["Mg", -0.02, -2.41, -1.58], ["Mg", 0.02, 2.42, -1.58], ["F", -0.9, -3.22, -0.01], ["F", 0.9, 3.23, -0.01], ["F", 0.88, -1.38, 2.99], ["F", -0.88, 1.39, 2.99]], "0": [["F", -1.17, 1.64, -0.81], ["F", 1.16, -1.66, -0.81], ["F", 1.63, 1.16, 0.88], ["F", -1.65, -1.15, 0.88], ["Mg", 2.45, -0.01, -0.76], ["Mg", -0.02, -2.43, 0.83], ["Mg", 0.0, 2.44, 0.83], ["Mg", -2.46, 0.0, -0.76], ["F", 1.43, 0.93, -2.25], ["F", -1.44, -0.93, -2.25], ["F", -0.93, 1.42, 2.32], ["F", 0.91, -1.42, 2.33], ["Mg", 0.0, 2.33, -2.27], ["Mg", -0.01, -2.34, -2.27], ["Mg", 2.32, 0.01, 2.34], ["Mg", -2.35, 0.0, 2.33]], "-1": [["F", -1.78, -1.28, 0.93], ["F", -1.31, 1.81, -0.86], ["F", 1.78, 1.32, 0.96], ["F", 1.32, -1.85, -0.86], ["Mg", 2.37, -0.02, -0.73], ["Mg", -2.38, 0.0, -0.76], ["Mg", 0.0, -2.36, 0.82], ["Mg", 0.0, 2.37, 0.82], ["F", 1.47, 0.98, -2.31], ["F", -1.46, -0.98, -2.31], ["F", -0.96, 1.44, 2.37], ["F", 0.95, -1.44, 2.39], ["Mg", -0.01, 2.31, -2.24], ["Mg", 0.02, -2.34, -2.24], ["Mg", 2.31, 0.03, 2.34], ["Mg", -2.34, -0.02, 2.32]]}}}, "notes": {"on all the methods": ["Charges from +3 to −1 were calculated, in a supercell of 78 atoms whose images lie 9.7 Å apart. There, at one mean-value k-point, away from Γ, VASP relaxed 78 defect structures with PBEsol, and then, with r²SCAN, the best at each charge that the defect held. A relaxation stops, often at its first step in the second functional, once it is predicted to gain under 4 meV more in the first or 8 meV in the second (16 after its first step), and that gain is counted. One that runs out of steps may have up to 50 meV left. The size correction (after Kumagai and Oba) uses a static permittivity of 4.6 to 5.4 by axis. Of the structures in PBEsol, 52 began from random places, at charges of +3, +2, +1, 0 and −1. Where PBEsol left other forms near the best there, the lowest few were relaxed in r²SCAN too. Last, eight in PBEsol began from the best structure of a nearby charge. That stage found no clearly lower state that is counted. Since the first supercell's size can decide between close structures, three more of them, at charges of +3 and +1, were relaxed in r²SCAN in a larger one too. Of those, one gave no usable energy. No clearly lower state came of that.", "Only its likeliest places and some random ones were calculated, so a lower one may have been missed.", "A guest that takes a host atom's site, and leaves that atom between the others, can count as this defect too, but the search often misses such forms. The values aren't compared with those of the two as separate defects, which may cost less.", "Only the nearest neighbours are listed, so longer bonds may be left out.", "Every value leaves out spin–orbit coupling, which in r²SCAN hardly changes the host's gap.", "The host was relaxed with its symmetry kept. On a coarser k-mesh that both codes took, VASP's gap with the supercell's PAW files differs from our DFT code's in HSE06 by −0.035 eV (−0.4%), and in DD-RSH-CAM by −0.087 eV (−0.6%). The conduction-band bottom is set by our DFT code's gap, so depths below it from VASP's cells would change by as much against VASP's own.", "DD-RSH-CAM's share of exact exchange comes from the electronic permittivity in r²SCAN, and wasn't made self-consistent. Fitted to the screening in the random-phase approximation on r²SCAN's bands, its inverse range is 1.53 Å⁻¹.", "The search can still miss a lower structure. In 91 settled defects of a random sample, twelve further random starting structures at each charge that they held lowered the least energy at some Fermi level by over 0.1 eV in 11, in r²SCAN's first supercell. The median of those falls was 0.4 eV (17% of the gap), and the largest 1.9 eV. Counting unstable charges too, 27 of 424 states fell by over 0.1 eV. This record's values include no such further random structures.", "To scale any error here, 0.1 eV is 1.1% of this crystal's gap in HSE06. The tests and other runs of ours that the methods' notes cite mostly used earlier builds of the programs."], "on r²SCAN": ["Aligned by the mean electrostatic potential, HSE06's valence-band top lies 1.13 eV below r²SCAN's, and its conduction-band bottom 0.29 eV above r²SCAN's, whose gap is 8.05 eV with the supercell's settings. Unless it is said below, a deep level stays put while those edges move, so its depth changes by that edge's shift.", "With r²SCAN, VASP also relaxed the states that are stable or nearly so in a larger supercell, of 192 atoms whose images lie 13.1 Å apart, and corrected them likewise. That changed their energies by −0.21 eV at +3, −0.11 eV at +2, −0.03 eV at +1, −0.03 eV at 0 and −0.05 eV at −1. The results include those changes, while the structures and the relaxation that follows a capture are the first cell's. Any other charge takes the change of the nearest one that was repeated. Counting from the valence-band top, the first cell alone gave (+3/+2) at 0.18 eV; (+2/+1) at 3.31 eV; (+1/0) at 7.71 eV; (0/−1) at 7.78 eV. A still larger cell might move (+3/+2) by up to as much again, either way.", "At a charge of +1, it has 6 F at 1.90 to 2.30 Å. At a charge of 0, with one unpaired electron and 46% of the atoms' spin on one Cu, it has 4 F at 2.18 Å and 4 Mg at 2.57 Å. At a charge of +2, with one unpaired electron and 77% of the atoms' spin on one Cu, it has 6 F at 1.85 to 2.17 Å. At a charge of +3, with two unpaired electrons and 59% of the atoms' spin on one Cu, it has 6 F at 1.82 to 1.98 Å, and one Mg atom has moved 1.4 Å away from it. At a charge of −1, it has 4 F at 2.38 to 2.43 Å and 4 Mg at 2.50 Å.", "At a charge of +2 the defect can capture an electron from the conduction-band bottom, which frees 6.08 eV. The atoms then move, by 2.5 amu^½ Å in mass-weighted distance, and give 2.02 eV to phonons, so the emission peaks at 4.06 eV. Of that relaxation, 0.68 eV is the correction for the cell's size, mostly for the ions' polarisation beyond it. The motion and its forces are only those within the cell. By the forces that set off that motion, the phonons' mean energy is 59 meV, and so the Huang–Rhys factor is 34. That makes the band 0.82 eV wide at half its height in the cold, and 0.90 eV at 300 K. The two states' parabolas cross 2.0 eV up, which is the classical barrier to capture without light. Any error in HSE06's gap passes into these energies. Stiff modes rule the phonons' mean energy, so the Huang–Rhys factor is a lower bound. This isn't the light of a transition within Cu's own d or f shells, which wasn't calculated. In our tests of an earlier version of this method in GaN, emission peaks were 0.15 to 0.9 eV too low, or 4 to 26% of its gap.", "Where Cu has a partly filled d or f shell, its levels are less sure, since r²SCAN misplaces such a shell. That near the valence-band top, and at so high a charge, (+3/+2) may not lie in the gap at all, given the error of the correction for the cell's size.", "With the Fermi level less than 2.44 eV above the valence-band top its energy is below zero, so it would form until it had pushed the Fermi level back.", "The size correction reaches 4.0 eV in the first supercell, so the energy at a charge of +3 and +2 is less sure. The level (+3/+2) lies inside r²SCAN's own valence band, and would leave the gap if it moved with that edge to HSE06's. So it may belong or pass to the host, and that charge may not be stable. The charge 0 is stable by only 0.02 eV, which is within this method's error, so it may not be stable at all. HSE06 often makes so wide a gap too narrow, by a few tenths of an eV or, in the widest, by over 2 eV, so levels may lie further from one edge or both than is given, and one just inside the true gap may be missed. The edges' error also passes into the formation energies of charged states, and of those with a shallow or localised carrier.", "The chemical potentials rest on energies at 0 K in r²SCAN, by our DFT code, of the elements, the host and any competing phases, each relaxed within its symmetry and searched for lower magnetic states in small cells. Those phases were picked from lists of known and predicted crystals by earlier calculations and learned potentials' estimates, so one may have been missed. Unmeasured cells that seem to be only the host with a little of the guest weren't counted."], "on HSE06": ["Our DFT code then relaxed the perfect cell and five of the defect's structures in HSE06, on the same lattice. The perfect cell's atoms hardly moved. The valence-band top and the gap of 9.47 eV are HSE06's by our DFT code for the crystal's own cell, whose atoms were relaxed likewise, but on a k-mesh and with its symmetry kept. That hardly changed the gap.", "At each structure's end our DFT code searched for a lower electronic state, with the net spin free. The atoms were held in that search, so it can miss a state that is lower only once they have moved. For the states that count it found none more than 0.03 eV lower.", "With r²SCAN, VASP also relaxed the states that are stable or nearly so in a larger supercell, of 192 atoms whose images lie 13.1 Å apart, and corrected them likewise. That changed their energies by −0.21 eV at +3, −0.11 eV at +2, −0.03 eV at +1, −0.03 eV at 0 and −0.05 eV at −1. HSE06 wasn't run in that cell, and its energies at those charges are given the same changes. A still larger cell might move a level by up to as much again, either way. Any other charge takes the change of the nearest one that was repeated.", "It takes more than one electron at once, but there the charge 0 lies 0.01 eV higher, so near that a negative U isn't shown.", "Counting from the valence-band top, the study from r²SCAN's energies, in the same gap, has (+3/+2) at 0.29 eV; (+2/+1) at 3.39 eV; (+1/0) at 7.71 eV; (0/−1) at 7.75 eV.", "At a charge of +1, it has 6 F at 1.91 to 2.28 Å. At a charge of +2, with one unpaired electron and 82% of the atoms' spin on one Cu, it has 6 F at 1.83 to 2.14 Å. At a charge of −1, it has 6 F at 2.39 to 2.91 Å and 4 Mg at 2.49 to 2.51 Å.", "The defect's own relaxation in HSE06 gained 0.01 eV at +3, 0.01 eV at +2, 0.01 eV at +1, 0.00 eV at 0 and 0.01 eV at −1.", "Of that relaxation, 0.68 eV is the correction for the cell's size, mostly for the ions' polarisation beyond it. The motion and its forces are only those within the cell. By the forces that set off that motion, the phonons' mean energy is 62 meV, and so the Huang–Rhys factor is 37. That makes the band 0.88 eV wide at half its height in the cold, and 0.97 eV at 300 K. The two states' parabolas cross 1.4 eV up, which is the classical barrier to capture without light. Any error in HSE06's gap passes into these energies. Stiff modes rule the phonons' mean energy, so the Huang–Rhys factor is a lower bound. This isn't the light of a transition within Cu's own d or f shells, which wasn't calculated. This hybrid's light, as it's calculated here, wasn't checked against measurement.", "Where Cu has a partly filled d or f shell, its levels are less sure, since its starting structures and spins come from semilocal functionals, and a hybrid too can misplace such a shell.", "HSE06 often makes so wide a gap too narrow, by a few tenths of an eV or, in the widest, by over 2 eV, so levels may lie further from one edge or both than is given, and one just inside the true gap may be missed."], "on DD-RSH-CAM": ["Our DFT code then relaxed the perfect cell and five of the defect's structures in DD-RSH-CAM, on the same lattice. The perfect cell's atoms moved by up to 0.01 Å, which gained 0.03 eV, and the defect's structures were given the same moves beforehand. The valence-band top and the gap of 14.21 eV are DD-RSH-CAM's by our DFT code for the crystal's own cell, whose atoms were relaxed likewise, but on a k-mesh and with its symmetry kept. That widened the gap by 0.01 eV. DD-RSH-CAM's share of exact exchange falls from 100% at short range to 51% at long range, which is the inverse of the crystal's electronic permittivity, and is half way between at 0.3 Å.", "At each structure's end our DFT code searched for a lower electronic state, with the net spin free. The atoms were held in that search, so it can miss a state that is lower only once they have moved. For the states that count it found none more than 0.03 eV lower.", "With r²SCAN, VASP also relaxed the states that are stable or nearly so in a larger supercell, of 192 atoms whose images lie 13.1 Å apart, and corrected them likewise. That changed their energies by −0.21 eV at +3, −0.11 eV at +2, −0.03 eV at +1, −0.03 eV at 0 and −0.05 eV at −1. DD-RSH-CAM wasn't run in that cell, and its energies at those charges are given the same changes. A still larger cell might move a level by up to as much again, either way. Any other charge takes the change of the nearest one that was repeated.", "As the Fermi level rises through the gap, the defect's charge goes from +3 to +2, then +1, then −1. (+3/+2) lies 3.18 eV above the valence-band top and 11.04 eV below the conduction-band bottom. (+2/+1) lies 8.19 eV above the valence-band top and 6.02 eV below the conduction-band bottom. (+1/−1) lies 11.83 eV above the valence-band top and 2.38 eV below the conduction-band bottom. It takes more than one electron at once, but there the charge 0 lies 0.05 eV higher, so near that a negative U isn't shown.", "Counting from the valence-band top, the study from r²SCAN's energies, in HSE06's gap of 9.5 eV, has (+3/+2) at 0.29 eV; (+2/+1) at 3.39 eV; (+1/0) at 7.71 eV; (0/−1) at 7.75 eV. That puts (+3/+2) 9.18 eV, (+2/+1) 6.08 eV, (+1/0) 1.75 eV and (0/−1) 1.71 eV below HSE06's conduction-band bottom.", "At a charge of +1, it has 6 F at 1.94 to 2.23 Å. At a charge of +2, with one unpaired electron and 90% of the atoms' spin on one Cu, it has 6 F at 1.83 to 2.11 Å. At a charge of +3, with two unpaired electrons and 80% of the atoms' spin on one Cu, it has 6 F at 1.79 to 1.90 Å, and one Mg atom has moved 1.4 Å away from it. At a charge of −1, it has 4 F at 2.38 to 2.44 Å and 4 Mg at 2.51 to 2.54 Å.", "The defect's own relaxation in DD-RSH-CAM gained 0.29 eV at +3, 0.11 eV at +2, 0.07 eV at +1, 0.03 eV at 0 and 0.05 eV at −1.", "At a charge of +1 the defect can capture a hole from the valence-band top, which frees 8.19 eV. The atoms then move, by 2.2 amu^½ Å in mass-weighted distance, and give 2.23 eV to phonons, so the emission peaks at 5.96 eV. Of that relaxation, 0.68 eV is the correction for the cell's size, mostly for the ions' polarisation beyond it. The motion and its forces are only those within the cell. By the forces that set off that motion, the phonons' mean energy is 60 meV, and so the Huang–Rhys factor is 37. That makes the band 0.86 eV wide at half its height in the cold, and 0.95 eV at 300 K. The two states' parabolas cross 4.0 eV up, which is the classical barrier to capture without light. Any error in DD-RSH-CAM's gap passes into these energies. Stiff modes rule the phonons' mean energy, so the Huang–Rhys factor is a lower bound. This isn't the light of a transition within Cu's own d or f shells, which wasn't calculated. This hybrid's light, as it's calculated here, wasn't checked against measurement.", "Where Cu has a partly filled d or f shell, its levels are less sure, since its starting structures and spins come from semilocal functionals, and a hybrid too can misplace such a shell.", "So it may belong or pass to the host, and that charge may not be stable. In our tests on seven alkali halides, DD-RSH-CAM's gap was within 0.45 eV of the measured one in five, and 0.8 and 1.3 eV too wide in the two fluorides. So this gap may be too wide, and levels may lie nearer one edge or both than is given.", "No charge more positive than +3 was calculated, though it may reach one, so a level may be missing, and the formation energy too high."]}, "run_times": ["HSE06 single point, with a search for lower states, in our DFT code, 2 runs (78 to 79 atoms): 225 to 249 s each on 8 vCPUs (AMD EPYC, Intel Xeon).", "HSE06 relaxation, with a search for lower states, in our DFT code, 6 runs (78 to 79 atoms): 119 to 850 s each on 8 vCPUs (AMD EPYC, Intel Xeon).", "HSE06 band edges of the host in our DFT code (6 atoms): 5 s on 16 vCPUs (AMD EPYC).", "HSE06 relaxation of the host's own cell in our DFT code (6 atoms): 10 s on 8 vCPUs (AMD EPYC).", "HSE06 band edges of the host in our DFT code (6 atoms): 11 s on 8 vCPUs (AMD EPYC).", "DD-RSH-CAM single point, with a search for lower states, in our DFT code, 2 runs (78 to 79 atoms): 546 to 852 s each on 8 vCPUs (AMD EPYC).", "DD-RSH-CAM relaxation, with a search for lower states, in our DFT code, 6 runs (78 to 79 atoms): 270 to 4,336 s each on 8 vCPUs (AMD EPYC, Intel Xeon).", "DD-RSH-CAM band edges of the host in our DFT code (6 atoms): 10 s on 16 vCPUs (AMD EPYC).", "DD-RSH-CAM relaxation of the host's own cell in our DFT code (6 atoms): 80 s on 8 vCPUs (Intel Xeon).", "DD-RSH-CAM band edges of the host in our DFT code (6 atoms): 14 s on 8 vCPUs (AMD EPYC).", "HSE06 single point of a reference in our DFT code (1 atoms): 38 s on 8 vCPUs (AMD EPYC).", "r²SCAN single point, with a search for lower states, in our DFT code, 6 runs (78 to 79 atoms): 30 to 104 s each on 8 vCPUs (AMD EPYC).", "r²SCAN single point of a reference in our DFT code (1 atoms): 8 s on 8 vCPUs (Intel Xeon).", "G₀W₀ of the host in our DFT code (6 atoms): 6 s on 16 vCPUs (AMD EPYC).", "G₀W₀ of a doped supercell in our DFT code, 2 runs (79 atoms): 54 to 116 s each on 16 vCPUs (AMD EPYC, Intel Xeon)."]}